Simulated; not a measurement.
{"film": "amorphous In–Ga–Zn oxide (In:Ga:Zn = 2:1:3)", "defect": "an oxygen vacancy", "method": "Plane-wave PAW DFT in VASP 6.6.1, with the potentials In_d, Ga_d_GW, Zn, O and H, at 450 eV, in a periodic amorphous cell of about 72 metal atoms, made self-consistent at the one k-point (¼, ¼, ¼). Each run begins with a rough one in PBEsol, which in a charged cell gives a BRMIX warning, as it starts from neutral atoms. Every run is a single point at a structure that r²SCAN relaxed in our DFT code, in a cell that a learned potential had quenched. A defect's structure is a minimum from a search about one site. It needn't be the lowest there, nor its charge the stable one. The cell has one defect for about 100 O, and a uniform background cancels any charge. Its O are matched to the perfect film's by the least movement, which also names any vacant site, and a distance from the defect is from the nearest of that site and its H. The O K edge is the absorption of X-rays by one O's 1s electron, in the dipole approximation, as the mean of three polarisations. The cell is made self-consistent, without spin, with a whole 1s electron or half of one taken from that O and from the cell, in the meta-GGA r²SCAN or LAK. With that density held, the empty levels are found at four special k-points. A line's energy is its level, plus the cost in total energy of the whole hole in the same functional, plus one constant for each method, which puts crystalline ZnO's highest peak at 537.6 eV, the median of seven published spectra, which span 1.1 eV. Lines are Gaussians, 1 eV wide at half height, and there are no vibrations or excitations of a second electron. Everything is for 528 to 548 eV. The edge is where the cross-section first reaches 0.25 Mb, the mean energy is weighted by it, and a peak is a maximum that stands out by 3% of the highest. An initial-state shift is the depth of r²SCAN's 1s level with no hole, less the mean in the perfect cell. For that, the levels of the half of the atoms that lie furthest from the defect are aligned with the perfect cell's. The O is the hydroxyl's, or at a vacancy the one within 4 Å whose level the vacancy changes most, up or down. It's compared with the O at the same site of the perfect film. A film's spectrum would be the mean over all its O. The initial-state shifts aren't corrected for the charged defect's periodic images or background. In, Ga and Zn count as bonded to O within 2.65, 2.35 and 2.5 Å, and to H within 2.45, 2.2 and 2.25, and H to O within 1.3.", "film's_making": "The film is modelled by 7 cubic, periodic and stoichiometric cells of 162 atoms, with no surface and no hydrogen of their own. A learned potential cooled each from a melt, at 10 K/ps from 1,900 to 700 K, at no pressure. 3 more of this film's cells were dropped for beginning to crystallise. r²SCAN relaxed the cells to zero pressure, though a cube keeps a shear stress of about 1 GPa, and aged them: it put a vacancy (neutral, and +2) or a proton at each O, or a hydride beside each metal atom, relaxed, undid that and relaxed again, and kept any form that was over 0.04 eV lower with no O–O or metal–metal bond. A wider search can still find lower ones. A sputtered or ALD film isn't made so, and its structure may differ.", "known_errors": "At three sites in r²SCAN with a whole hole, a 3×3×3 mesh in place of the four k-points changed the cross-section by 1% on average, and moved the edge and peaks by at most 0.1 eV, though a faint peak can come or go. No larger cell was tried, and no second code has repeated a spectrum.", "lab_check": "Six measured peaks of crystalline β-Ga₂O₃, In₂O₃ and Mg(OH)₂ were compared with our nearest ones. On the scale that we had fixed beforehand, from the highest peaks of ZnO and MgO, r²SCAN's with a whole hole were 1.0 eV off on average, or 30% of the peaks' spacing, which misses our bar of 15%. That matched different peaks of MgO, so after seeing the spectra we set the scale here on ZnO alone. On it the miss is 0.5 eV (15%) with a whole hole in either functional, which is no fresh test. Half a hole does as well on the oxides, but gives no separate first peak in the hydroxide. The heights weren't checked, and we found no measured spectrum of a film like these or of a defect.", "series": "O K edges: oxygen vacancies in amorphous In–Ga–Zn oxide (In:Ga:Zn = 2:1:3)", "cell": {"name": "cell 3, site 151", "atoms_with_no_defect": "In24 Ga12 Zn36 O90", "side_Å": 12.69, "film's_density_g/cm³": 6.06}, "charge": "+2", "metals_about_the_vacant_site_in_the_perfect_film": "In2Zn", "atoms_within_4_Å_of_the_defect_or_described_below,_by_their_numbers_in_this_cell,_xyz_in_Å": "the vacant site: 0.00 0.00 0.00; Zn 56: -1.64 -0.10 1.30; O 152: -1.01 -1.98 0.68; O 130: -1.78 1.62 0.20; In 21: -0.51 -1.95 -1.37; In 6: 2.25 1.01 1.25; O 155: 1.61 -0.99 2.03; O 77: -2.03 -0.77 -2.06; O 87: 0.90 2.78 1.06; O 120: 1.49 -2.30 -1.49; Zn 54: 0.65 -2.61 1.58; Zn 65: -0.56 3.08 -0.14; In 12: -2.13 1.32 -2.00; O 158: -0.28 2.59 -2.06; O 146: 2.68 1.91 -0.71; O 83: -1.24 0.21 3.17; Zn 67: 1.57 2.08 -2.32; O 127: -3.60 -0.16 1.02; Zn 68: 2.26 -1.12 -2.86; O 76: 1.52 0.54 -3.48; O 135: 1.63 1.41 3.27", "about_this_form": ["The film doesn't go back once this defect is undone, so its changes include a lasting rearrangement."], "O": "atom 152", "is": "the most changed O within 4 Å", "neighbours_(and_how_many_O_each_metal_has)": "Zn at 2.00 Å (4 O), Zn at 2.02 Å (4 O), Zn at 2.07 Å (4 O), In at 2.12 Å (4 O)", "from_the_defect_Å": 2.32, "in_the_perfect_film": "Zn at 1.86 Å (4 O), Zn at 1.90 Å (4 O), In at 2.09 Å (5 O)", "moved_from_there_Å": 0.85, "initial-state_shift_in_r²SCAN_eV": 0.73, "of_which_the_change_from_the_perfect_film_eV": 1.06, "absorption_in_the_perfect_film": {"cross-section_in_Mb_at_every_0.5_eV_from_528_eV": {"r²SCAN, whole hole": "0.00 0.00 0.00 0.00 0.01 0.03 0.10 0.21 0.35 0.50 0.59 0.71 0.94 1.12 1.10 0.98 0.85 0.73 0.63 0.61 0.66 0.58 0.44 0.42 0.42 0.42 0.43 0.39 0.34 0.35 0.38 0.44 0.50 0.47 0.37 0.35 0.36 0.33 0.31 0.32 0.35", "r²SCAN, half a hole": "0.00 0.00 0.00 0.01 0.03 0.08 0.14 0.24 0.36 0.45 0.52 0.66 0.89 1.09 1.12 1.11 1.09 0.96 0.84 0.83 0.83 0.73 0.62 0.55 0.53 0.56 0.51 0.43 0.42 0.42 0.47 0.58 0.59 0.47 0.41 0.41 0.38 0.35 0.35 0.37 0.40", "LAK, whole hole": "0.00 0.00 0.00 0.00 0.01 0.04 0.11 0.22 0.37 0.51 0.60 0.74 0.96 1.09 1.05 0.93 0.81 0.70 0.60 0.61 0.66 0.55 0.42 0.40 0.40 0.40 0.42 0.38 0.33 0.33 0.36 0.42 0.48 0.45 0.37 0.34 0.35 0.32 0.30 0.32 0.35"}, "peaks_in_eV_(and_Mb)": {"r²SCAN, whole hole": "534.7 (1.13), 538.0 (0.66), 544.1 (0.51)", "r²SCAN, half a hole": "534.8 (1.13), 543.8 (0.61)", "LAK, whole hole": "534.6 (1.09), 537.9 (0.66), 544.1 (0.48)"}, "edge_eV": {"r²SCAN, whole hole": 531.66, "r²SCAN, half a hole": 531.54, "LAK, whole hole": 531.6}, "mean_energy_eV": {"r²SCAN, whole hole": 538.41, "r²SCAN, half a hole": 538.57, "LAK, whole hole": 538.34}}, "absorption_with_the_defect": {"cross-section_in_Mb_at_every_0.5_eV_from_528_eV": {"r²SCAN, whole hole": "0.00 0.00 0.00 0.00 0.00 0.01 0.06 0.13 0.27 0.49 0.70 0.82 0.84 0.96 1.13 1.09 0.96 0.90 0.94 0.96 0.84 0.74 0.57 0.41 0.36 0.35 0.33 0.32 0.30 0.32 0.33 0.30 0.28 0.29 0.30 0.30 0.29 0.28 0.29 0.34 0.41", "r²SCAN, half a hole": "0.00 0.00 0.00 0.00 0.01 0.03 0.10 0.21 0.34 0.50 0.63 0.67 0.75 1.01 1.19 1.11 1.02 1.08 1.23 1.23 1.22 1.08 0.75 0.59 0.53 0.48 0.44 0.40 0.41 0.42 0.39 0.35 0.34 0.34 0.34 0.32 0.30 0.30 0.34 0.40 0.46", "LAK, whole hole": "0.00 0.00 0.00 0.00 0.00 0.02 0.07 0.16 0.33 0.55 0.73 0.81 0.80 0.94 1.09 1.04 0.93 0.88 0.91 0.90 0.78 0.68 0.54 0.39 0.35 0.34 0.32 0.30 0.29 0.31 0.33 0.31 0.29 0.29 0.30 0.30 0.29 0.28 0.29 0.34 0.41"}, "peaks_in_eV_(and_Mb)": {"r²SCAN, whole hole": "535.1 (1.14), 537.3 (0.96)", "r²SCAN, half a hole": "535.0 (1.19), 537.2 (1.24)", "LAK, whole hole": "535.1 (1.10), 537.2 (0.92), 542.9 (0.33)"}, "edge_eV": {"r²SCAN, whole hole": 531.93, "r²SCAN, half a hole": 531.67, "LAK, whole hole": 531.8}, "mean_energy_eV": {"r²SCAN, whole hole": 538.09, "r²SCAN, half a hole": 538.29, "LAK, whole hole": 538.03}}, "change_from_the_perfect_film_eV": {"edge": {"r²SCAN, whole hole": 0.27, "r²SCAN, half a hole": 0.13, "LAK, whole hole": 0.19}, "mean energy": {"r²SCAN, whole hole": -0.32, "r²SCAN, half a hole": -0.28, "LAK, whole hole": -0.31}}, "run_times": ["r²SCAN ground state, with core levels and field gradients, in VASP, 2 runs (161 to 162 atoms): 586 to 637 s each on 16 vCPUs (AMD EPYC, Intel Xeon).", "r²SCAN single point with a core hole, and its absorption at that density, in VASP, 2 runs (161 to 162 atoms): 2,188 to 2,606 s each on 16 vCPUs (AMD EPYC, Intel Xeon).", "r²SCAN single point with half a core hole, and its absorption at that density, in VASP, 2 runs (161 to 162 atoms): 2,155 to 2,379 s each on 16 vCPUs (AMD EPYC, Intel Xeon).", "LAK single point with a core hole, and its absorption at that density, in VASP, 2 runs (161 to 162 atoms): 2,124 to 2,220 s each on 16 vCPUs (AMD EPYC, Intel Xeon).", "LAK ground state, with core levels and field gradients, in VASP, 2 runs (161 to 162 atoms): 573 to 962 s each on 16 vCPUs (AMD EPYC)."]}